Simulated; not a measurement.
{"formula": "Sc2PdGa9", "space_group": "P4/mmm", "property": "Bader charges", "method": {"name": "r²SCAN, with Bader's analysis of the density", "program": "our DFT code", "known_error": "In our tests on over 100 crystals, our DFT code's and VASP's mean charges of an element differed by 0.01 e in the median, and by about 0.3 e at most, in perchlorates, where our DFT code's match a calculation with all the electrons."}, "notes": ["Sites are numbered by element in the order of the structure's list, and are given only where an element's atoms differ by 0.05 e or more.", "A Bader charge is not an oxidation state: in a salt it's usually smaller, and in an alloy it also counts how the atoms share the space.", "Our own script averages the atoms' charges, and gives any maximum of the density on a bond between two like atoms of a non-metal or metalloid to those atoms.", "Electrons between the atoms, as in an electride, count as an atom's unless the density has a maximum there."], "values": {"mean_charges_e": {"Sc": 1.42, "Pd": -0.59, "Ga": -0.25}, "charges_of_unlike_sites_e": {"Ga1": -0.01, "Ga2": -0.48, "Ga3": -0.45, "Ga4": -0.1}, "mean_basin_volumes_Å3": {"Sc": 11.3, "Pd": 17.9, "Ga": 17.5}}, "structure": {"cell": {"a": 4.045, "c": 12.138}, "sites": [["Sc", "2g", 0, 0, 0.3295], ["Pd", "1a", 0, 0, 0], ["Ga", "1c", 0.5, 0.5, 0], ["Ga", "2e", 0, 0.5, 0.5], ["Ga", "2h", 0.5, 0.5, 0.3365], ["Ga", "4i", 0, 0.5, 0.1545]], "relaxed_in": "r²SCAN", "starting_structure": "a calculated one from the Alexandria database"}, "ground_state": {"method": "r²SCAN", "program": "our DFT code", "energy_above_hull_meV_per_atom": 76, "magnetic_order": "none"}, "run_times": {"this_property": ["Our DFT code, r²SCAN single point with Bader charges (12 atoms, 432 k-points): 44 s on 4 vCPUs (Intel Xeon)."]}}